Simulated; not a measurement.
{"formula": "Ba3Y2WO9", "space_group": "Immm", "property": "electric field gradients and quadrupole couplings", "method": {"name": "r²SCAN", "program": "dft", "known_error": "In our tests on 74 crystals, 83 quadrupole couplings of various elements lay typically 10% from the measured ones, and within 25% four times in five, though small ones can be far off."}, "notes": ["The gradients are for atoms at rest. Vzz is the tensor's principal value of largest size. A coupling is the size of eQVzz/h, for the isotope's tabulated quadrupole moment Q (Stone, IAEA, INDC(NDS)-0833, 2021). A site's number counts its element's sites in the structure's order.", "Spin–orbit coupling is left out, which can move the gradients at and beside W. In our tests it moved some heavy elements' by next to nothing, and Bi's in Bi₂Se₃ by over half.", "We haven't compared a gradient at W with measurement, so the known error doesn't cover it.", "The remaining notes are on the crystal's structure and ground state.", "The gap in r²SCAN is typically 20 to 30% too narrow, by our tests."], "caution": "Some of these results are doubtful; see the notes after them.", "values": {"sites": {"Ba1": {"Vzz_1e21_V_per_m2": -2.14, "asymmetry": 0.2, "isotope": "137Ba", "quadrupole_coupling_size_MHz": 12.2, "highest_NQR_line_MHz": 6.14}, "Ba2": {"Vzz_1e21_V_per_m2": -3.35, "asymmetry": 0.54, "isotope": "137Ba", "quadrupole_coupling_size_MHz": 19.1, "highest_NQR_line_MHz": 10.0}, "Y1": {"Vzz_1e21_V_per_m2": 5.49, "asymmetry": 0.71}, "Y2": {"Vzz_1e21_V_per_m2": -22.5, "asymmetry": 0.11}, "Y3": {"Vzz_1e21_V_per_m2": 11.0, "asymmetry": 0.08}, "W": {"Vzz_1e21_V_per_m2": 5.08, "asymmetry": 0.7}, "O1": {"Vzz_1e21_V_per_m2": -5.72, "asymmetry": 0.03, "Vzz_axis": "along b (towards a neighbouring Y)", "isotope": "17O", "quadrupole_coupling_size_MHz": 3.54, "highest_NQR_line_MHz": 1.06}, "O2": {"Vzz_1e21_V_per_m2": 0.97, "asymmetry": 0.14, "Vzz_axis": "along b (towards a neighbouring W)", "isotope": "17O", "quadrupole_coupling_size_MHz": 0.603, "highest_NQR_line_MHz": 0.18}, "O3": {"Vzz_1e21_V_per_m2": -4.19, "asymmetry": 0.11, "Vzz_axis": "towards a neighbouring Y", "isotope": "17O", "quadrupole_coupling_size_MHz": 2.6, "highest_NQR_line_MHz": 0.777}, "O4": {"Vzz_1e21_V_per_m2": -0.41, "asymmetry": 0.84, "Vzz_axis": "along b", "isotope": "17O", "quadrupole_coupling_size_MHz": 0.253, "highest_NQR_line_MHz": 0.069}, "O5": {"Vzz_1e21_V_per_m2": -0.74, "asymmetry": 0.02, "Vzz_axis": "at 70° to its shortest bond (to W)", "isotope": "17O", "quadrupole_coupling_size_MHz": 0.456, "highest_NQR_line_MHz": 0.137}}}, "structure": {"cell": {"a": 6.032, "b": 8.546, "c": 18.089}, "sites": [["Ba", "4g", 0, 0.2364, 0], ["Ba", "8l", 0, 0.2596, 0.3387], ["Y", "2b", 0, 0.5, 0.5], ["Y", "2c", 0.5, 0.5, 0], ["Y", "4i", 0, 0, 0.172], ["W", "4j", 0.5, 0, 0.3348], ["O", "4h", 0, 0.2464, 0.5], ["O", "8l", 0, 0.2731, 0.1695], ["O", "8m", 0.2497, 0, 0.0897], ["O", "8m", 0.2705, 0, 0.2608], ["O", "8m", 0.2749, 0, 0.4106]], "relaxed_in": "r²SCAN", "starting_structure": "a calculated one from the Materials Project"}, "ground_state": {"method": "r²SCAN", "program": "dft", "energy_above_hull_meV_per_atom": 13, "magnetic_order": "none"}, "notes_on_the_results": {"notes": ["By Löwdin's projections, O1's p orbital along the axis of Vzz holds 1.72 electrons, and the two across it 1.65 each on average; O2's p orbital along the axis of Vzz holds 1.63 electrons, and the two across it 1.67 each on average; O3's p orbital along the axis of Vzz holds 1.70 electrons, and the two across it 1.65 each on average. These counts move charge from anions to cations, so they compare only between sites with like neighbours, and to about 0.03 electron. In our tests an imbalance of under 0.2 electron followed the gradient poorly.", "Where the asymmetry is near 1, Vzz's sign and axis say little.", "The remaining notes are on the crystal's structure and ground state.", "The crystal lies 13 meV per atom above another structure of this formula, one built by analogy with a form of Ba₃Lu₂MoO₉, in space group P-3m1."]}, "run_times": {"this_property": ["r²SCAN single point with electric field gradients (30 atoms, 72 k-points): 19 s on 16 vCPUs (AMD EPYC).", "r²SCAN single point (30 atoms, 72 k-points): 17 s on 16 vCPUs (AMD EPYC).", "Together these used 9.6 vCPU-minutes."]}}